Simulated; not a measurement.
{"property": "core-level binding energies and their shifts (XPS)", "surface": "bare Rh(111)", "species": "MeOH (methanol), adsorbed whole. Its O is bonded to 1 Rh of the surface.", "structure_from": "r²SCAN+rVV10 in our DFT code relaxed it, after a search with a learned potential. It's the lowest structure found in which the adsorbate stays whole, and its reactions, which may lead lower, weren't searched for. In that functional it lies at -0.82 eV from the clean slab and the free adsorbate.", "series": ["Core levels after adsorption of water and the alcohols, ROH, on bare Rh(111), changing the group R", "Core levels after adsorption of MeOH on the close-packed faces of bare metals, changing the metal"], "slab": "The slab was cut from the bulk crystal, with 4 atomic layers. The lowest 2 are held at the bulk's places. Here its cell has 64 Rh, C, O and 4 H in all, on 0.99 nm², which makes 1.01 of the added species per nm².", "definition": "A binding energy is the energy that takes one electron out of that atom's core shell, with the other electrons relaxed and the nuclei held, as in the main line of an X-ray photoelectron spectrum (XPS). It counts from the Fermi level. For a shift from a gas, the clean face's work function is added. A shift is this line less the other, so that a positive one is a higher binding energy. Its initial-state part is the change in the depth of the shell's Kohn–Sham level without a hole, and its final-state part is the rest, which is negative where the hole is better screened. Satellites, multiplets and vibrations are left out.", "method": "Plane-wave PAW DFT in VASP 6.6.1, in r²SCAN, RPBE and PBEsol, all on that one structure, with a cutoff of 450 eV, real-space projectors, Gaussian smearing of 0.15 eV, a Γ-centred 3×3 mesh, and the Coulomb kernel cut off across the vacuum. The PAW files are Rh, C, O and H. Each energy is the difference of two self-consistent total energies, with and without the hole (ΔSCF). The hole is spherical and has no spin, and the rest of the core is frozen. The runs have no spin. The electron goes to the Fermi level. Our own classical correction, for a charge and its mirror image with the calculated dipole, takes out the repulsion of the hole's periodic images. Charges are Bader's, from critic2, and count the hole's own. They're only a rough guide to a shift, since a hole makes its atom's basin swell, and the border between two atoms of one element moves easily. So a species' gain of Bader electrons overstates what the hole draws from the slab, most of all where its atom is bonded to the surface. A bond here is a distance within about 0.4 Å of the sum of two covalent radii.", "scale": "The calculation gives only differences, so each functional is made to match one measured line of each element, which no shift depends on: O 1s at 539.9 eV in H2O gas (as given by Ozaki et al., 2016); C 1s at 290.84 eV in CH4 gas (as given by Wang and Chong, 2025); Rh 3d5/2 at 307.2 eV from the Fermi level in rhodium (as given by the X-Ray Data Booklet).", "known_errors": "Our lab check was on faces of metals, clean and with atoms or small molecules. r²SCAN missed 19 measured shifts of the substrate's own top atoms by 0.07 eV on average, or 20% of their mean size (RPBE by 0.06 eV and PBEsol by 0.06 eV), and by 0.1 at most, and had the right sign in 15 of the 15 of 0.2 eV or more. It missed 34 binding energies by 0.20 eV on average, or 0.05% (RPBE by 0.26 eV and PBEsol by 0.27 eV), and by 0.7 at most. In a change of those from one species or surface to another it missed by 0.29 eV, or 23% of the changes' mean size. That met our own marks. On the molecules by which we chose the PAW files, r²SCAN's shifts differed on average from those of all-electron PySCF, whose whole core relaxes, by 0.03 eV for O (2%; 8 molecules; 0.05 eV in the final-state part alone) and 0.05 eV for C (1%; 10 molecules; 0.03 eV in the final-state part alone). No all-electron calculation has tested the frozen core of Rh. In tests on Al, Cu or Ru, a line moved by 0.02 eV on average and 0.07 at most with the holes twice as far apart, at the same coverage (6 holes, in PBEsol); by 0.01 eV on average and 0.02 at most with a finer k-mesh (6 holes, in PBEsol); by 0.04 eV on average and 0.14 at most with a cutoff of 600 eV and exact projectors (6 holes, in r²SCAN). At the top of a tall species the holes' distance moved one by 0.11 eV. No thicker slab of a metal was tested. No shift of a surface species from a free molecule was checked against measurements, and such a one also has the error of the face's vacuum level. The lines are for this coverage, and include the field of the species in the other cells. In three PBEsol tests outside metals, a quarter of the coverage moved a line by 0.14 to 0.37 eV, or 14 to 27% of the species' change to the vacuum level. A line also depends on its structure: bonds 0.02 Å shorter moved one molecule's Hf 4f by 0.22 eV.", "substrate": {"about": "Its own lines are of a hole in a supercell of 64 atoms of the bulk crystal, at the slab's calculated lattice. The scales' crystals have lattices of their own, so even a pure metal's line can differ a little from the one that sets its scale.", "binding_energy_eV": {"Rh 3d5/2": {"r²SCAN": 307.22, "RPBE": 307.22, "PBEsol": 307.22}}, "clean_face's_work_function_eV": {"r²SCAN": 5.14, "RPBE": 4.97, "PBEsol": 5.29}, "work_function_with_the_species_in_r²SCAN_eV": 4.36}, "lines": [{"line": "O 1s", "atom": "O1", "which_is": "O in MeOH, bonded to H and C, and to Rh of the surface", "atoms_like_it_with_itself": 1, "bond_lengths_ang": {"H": [0.97], "C": [1.44], "surface Rh": [2.21]}, "height_over_the_clean_face's_outermost_heavy_atom_ang": 2.3, "binding_energy_eV": {"r²SCAN": 533.0, "RPBE": 532.96, "PBEsol": 532.93}, "shifts": [{"from": "free MeOH's O bonded to H and C", "eV": {"r²SCAN": -0.97, "RPBE": -1.16, "PBEsol": -0.96}, "initial-state_part_in_r²SCAN_eV": 2.48, "final-state_part_in_r²SCAN_eV": -3.45}], "in_r²SCAN": {"bader_charge_without_and_with_the_hole_e": [-1.16, null], "species'_gain_of_bader_electrons_with_the_hole": 0.44, "correction_for_the_hole's_images_already_included_eV": -0.03}}, {"line": "C 1s", "atom": "C2", "which_is": "C in MeOH, bonded to 3 H and O", "atoms_like_it_with_itself": 1, "bond_lengths_ang": {"H": [1.09, 1.09, 1.1], "O": [1.44]}, "height_over_the_clean_face's_outermost_heavy_atom_ang": 3.0, "binding_energy_eV": {"r²SCAN": 286.17, "RPBE": 286.09, "PBEsol": 285.93}, "shifts": [{"from": "free MeOH's C bonded to 3 H and O", "eV": {"r²SCAN": -1.2, "RPBE": -1.37, "PBEsol": -1.26}, "initial-state_part_in_r²SCAN_eV": 1.44, "final-state_part_in_r²SCAN_eV": -2.64}], "in_r²SCAN": {"bader_charge_without_and_with_the_hole_e": [0.4, -0.65], "species'_gain_of_bader_electrons_with_the_hole": 0.39, "correction_for_the_hole's_images_already_included_eV": -0.08}}, {"line": "Rh 3d5/2", "atom": "Rh3", "which_is": "surface Rh bonded to 9 Rh, and to O of the species", "atoms_like_it_with_itself": 1, "bond_lengths_ang": {"Rh": "2.69 to 2.71", "species O": [2.21]}, "height_over_the_clean_face's_outermost_heavy_atom_ang": 0.1, "binding_energy_eV": {"r²SCAN": 307.05, "RPBE": 307.01, "PBEsol": 307.03}, "shifts": [{"from": "the substrate's own line", "eV": {"r²SCAN": -0.17, "RPBE": -0.21, "PBEsol": -0.19}, "initial-state_part_in_r²SCAN_eV": -0.24, "final-state_part_in_r²SCAN_eV": 0.07}], "in_r²SCAN": {"bader_charge_without_and_with_the_hole_e": [0.11, -0.02], "correction_for_the_hole's_images_already_included_eV": 0.0}}], "agreement_of_the_functionals": {"shifts_whose_sign_they_agree_on": 3, "shifts_whose_sign_they_disagree_on": 0, "their_mean_span": "0.14 eV, or 18% of the shifts' mean size"}, "clean_face's_top_atoms'_binding_energies_in_r²SCAN_eV": ["Rh bonded to 9 Rh, 0.0 Å deep: 306.79", "Rh bonded to 12 Rh, 2.2 Å deep: 307.41"], "structure": {"about": "In Å, with z along the outward normal. The atoms with lines are numbered, and the rest of the species and the slab's nearest atoms follow.", "cell_ang": [[10.714, 0.0, 0.0], [-5.357, 9.279, 0.0], [0.0, 0.0, 21.0]], "atoms": ["O1 0.00 0.00 0.00", "C2 1.03 0.66 0.76", "Rh3 0.13 -0.02 -2.21", "H 1.15 1.70 0.43", "H 0.78 0.62 1.82", "H 1.95 0.11 0.57", "H -0.84 0.47 0.13", "Rh 0.12 -1.56 -4.41", "Rh 1.46 0.75 -4.42", "Rh -1.22 -2.35 -2.29", "Rh 1.47 -2.35 -2.28", "Rh 2.82 -0.02 -2.29", "Rh 1.46 2.31 -2.29", "Rh -1.21 0.75 -4.42", "Rh -2.58 -0.02 -2.29", "Rh -1.23 2.32 -2.28"]}, "run_times": ["the ground state of a slab in VASP, in PBEsol and then RPBE and then r²SCAN (70 atoms): 1,023 s on 16 vCPUs (AMD EPYC).", "a core hole of a slab in VASP, in PBEsol and then RPBE and then r²SCAN, 3 runs (70 atoms): 1,642 to 2,954 s each on 16 vCPUs (AMD EPYC)."]}